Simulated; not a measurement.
{"formula": "Sc2RuSi2", "space_group": "P4/mbm", "property": "electric field gradients and quadrupole couplings", "method": {"name": "r²SCAN", "program": "dft", "known_error": "In our tests on 74 crystals, 83 quadrupole couplings of various elements lay typically 10% from the measured ones, and within 25% four times in five, though small ones can be far off."}, "notes": ["The gradients are for atoms at rest. Vzz is the tensor's principal value of largest size. A coupling is the size of eQVzz/h, for the isotope's tabulated quadrupole moment Q (Stone, IAEA, INDC(NDS)-0833, 2021)."], "caution": "Some of these results are doubtful; see the notes after them.", "structure": {"cell": {"a": 6.411, "c": 4.012}, "sites": [["Sc", "4g", 0.1734, 0.6734, 0], ["Ru", "2b", 0, 0, 0.5], ["Si", "4h", 0.3676, 0.8676, 0.5]], "relaxed_in": "r²SCAN", "starting_structure": "a calculated one from the Alexandria database"}, "values": {"sites": {"Sc": {"Vzz_1e21_V_per_m2": 0.76, "asymmetry": 0.55, "Vzz_axis": "along c", "isotope": "45Sc", "quadrupole_coupling_size_MHz": 4.07, "highest_NQR_line_MHz": 0.844}, "Ru": {"Vzz_1e21_V_per_m2": 8.11, "asymmetry": 0.0, "isotope": "101Ru", "quadrupole_coupling_size_MHz": 90.3, "highest_NQR_line_MHz": 27.1}, "Si": {"Vzz_1e21_V_per_m2": 2.13, "asymmetry": 0.02}}}, "ground_state": {"method": "r²SCAN", "program": "dft", "energy_above_hull_meV_per_atom": 31, "magnetic_order": "none"}, "notes_on_the_results": {"notes": ["At Ru and Si, a coarser mesh of k-points may change the gradient by up to a quarter, or by 0.04 × 10²¹ V/m² where it is small.", "The remaining notes are on the crystal's structure and ground state.", "Another structure of this formula, one from the Materials Project in space group C2/m, lies 29 meV per atom below the crystal."]}, "run_times": {"this_property": ["r²SCAN single point with electric field gradients (10 atoms, 2,268 k-points): 13 s on 16 vCPUs (AMD EPYC).", "r²SCAN single point with electric field gradients (10 atoms, 1,078 k-points): 17 s on 4 vCPUs (AMD EPYC).", "Together these used 4.6 vCPU-minutes."]}}